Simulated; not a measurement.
{"formula": "CsCrF3", "space_group": "I4/mcm", "property": "effective masses", "method": {"name": "r²SCAN+U without spin–orbit coupling or phonons, as the bare bands' conductivity masses, averaged over each edge's carriers at 300 K", "program": "The DFT code and BoltzTraP2 26.3.1"}, "notes": ["A carrier's mass is the harmonic mean over directions.", "The distance to the next band is the least at one k-point, among the states within 0.1 eV of the edge.", "The moments are held in their order, which a real crystal may have lost at 300 K. Another order, even of nearly the same energy, can halve or double a heavy mass.", "These masses can depend strongly on the U, and with the same U two codes differed by a quarter in one of our tests. Real carriers in such a crystal may hop as small polarons, which are left out.", "The remaining notes are on the crystal's structure and ground state.", "In our tests on five chlorides and bromides, the gap in r²SCAN with a U was up to 1.5 eV too narrow. We have tested no fluoride, whose gap may be several eV too narrow.", "r²SCAN+U can choose the wrong magnetic order, or give one to a crystal that really has none."], "caution": "Some of these results are doubtful; see the notes after them.", "structure": {"cell": {"a": 6.456, "c": 8.098}, "sites": [["Cs", "4a", 0, 0, 0.25], ["Cr", "4d", 0, 0.5, 0], ["F", "4b", 0, 0.5, 0.25], ["F", "8h", 0.215, 0.715, 0]], "relaxed_in": "r²SCAN+U (U = 1 eV on Cr)", "starting_structure": "a calculated one from the Alexandria database"}, "values": {"electron_mass_mₑ": 2.6, "electron_masses_by_direction_mₑ": {"in the ab plane": 7.3, "along c": 1.1}, "electron_density_of_states_mass_mₑ": 3.8, "effective_density_of_conduction_states_at_300_K_per_cm3": 1.8e+20, "distance_to_the_next_conduction_band_of_its_spin_eV": 0.08, "hole_mass_mₑ": 8.5, "hole_masses_by_direction_mₑ": {"in the ab plane": 6.1, "along c": 40}, "hole_density_of_states_mass_mₑ": 14, "effective_density_of_valence_states_at_300_K_per_cm3": 1.3e+21, "distance_to_the_next_valence_band_of_its_spin_eV": 0.07}, "ground_state": {"method": "r²SCAN+U", "program": "dft", "energy_above_hull_meV_per_atom": 41, "magnetic_order": "antiferromagnetic"}, "notes_on_the_results": {"notes": ["The gap of these bands, 2.57 eV, is well under HSE06's, 4.38, but HSE06 can overstate the gaps of such compounds, so either may be the nearer.", "The magnetic cell is twice as large as the crystal's primitive cell. That folds the bands, so the next band can be the same one, brought from another wavevector.", "The remaining notes are on the crystal's structure and ground state.", "The lowest calculated mixture of competing phases rests on the fitted energy of Cr, with which that metal's compounds are usually off by 0.1 eV for each of its atoms, and seldom by over 0.3. Alloys and other metal-rich compounds of Cr are left out in r²SCAN+U, and one of them might lower the mixture."], "on_the_method": {"known_error": "We have no test on magnets or on bands as narrow as its holes', whose masses depend strongly on the functional and the U, and whose real carriers often hop as small polarons."}}, "run_times": {"this_property": ["r²SCAN+U single point with band energies, 7 runs (20 atoms, 108 k-points, spin-polarised): from 13 s (bands at 1 k-point) to 55 s (bands at 320 k-points) on 16 vCPUs, summing to 3.7 min.", "BoltzTraP2, band interpolation and Boltzmann transport (20 atoms, 8 bands, 539 irreducible k-points): 12 s on 4 vCPUs (AMD EPYC).", "Together these used 60 vCPU-minutes."]}}